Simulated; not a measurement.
{"formula": "ZrTi2W", "space_group": "P4/mmm", "property": "relaxed structure and formation energy", "method": {"name": "r²SCAN", "program": "dft", "known_error": "On alloys and other crystals with few anions or none in our tests, it missed measured formation enthalpies by 0.05 eV per atom and volumes by 1.5% on average. Its competing phases and elements may have used any of our builds. Put on one zero, their energies agreed within 0.13 meV per atom in nine of ten, but about one magnetic run in fifty ended in another state."}, "notes": ["A learned potential took the relaxation's first steps, and DFT finished it. No distortion of lower symmetry was looked for, except any that an order of spins or orbitals brings, so the crystal may be unstable against one.", "The values with spin–orbit coupling rest on a further run, with no atom moved. All the others leave it out.", "The hull is built from a list of measured and predicted phases of these elements, in the same method. Most of those were relaxed by a learned potential and then loosely by DFT, which in a few left the potential's cell as it was.", "In our tests the cohesive energies of 22 transition metals missed by 0.4 eV per atom on average, and a compound carries its elements' errors in proportion.", "The states at the Fermi level are averaged over about 0.1 eV.", "The formation energy is relative to ω-Zr (lower in r²SCAN than its usual form), ω-Ti (lower in r²SCAN than its usual form) and bcc W.", "Our list of phases has no other structure of this formula, so none was compared."], "values": {"formation_energy_eV_per_atom": 0.078, "energy_above_hull_meV_per_atom": 128, "cohesive_energy_eV_per_atom": 5.68, "band_gap_eV": 0.0, "states_at_fermi_level_per_eV_per_atom": 1.58, "unenhanced_sommerfeld_coefficient_mJ_per_K2_per_mol_of_atoms": 3.73, "density_g_per_cm3": 8.5, "volume_Å3_per_atom": 18.1, "magnetic_order": "none", "formation_energy_with_spin_orbit_eV_per_atom": 0.085, "band_gap_with_spin_orbit_eV": 0.0, "states_at_fermi_level_with_spin_orbit_per_eV_per_atom": 1.6, "dimensions_of_bonding": 3, "is_polar": false, "nearest_neighbours_Å": {"Ti–W": 2.71, "Zr–Ti": 3.04}, "neighbours": {"Zr": "8 Ti at 3.04 Å, 4 Zr at 3.24 Å and 2 W at 3.44 Å", "Ti": "4 W at 2.71 Å, 5 Ti (1 at 2.89 and 4 at 3.24 Å) and 4 Zr at 3.04 Å", "W": "8 Ti at 2.71 Å, 4 W at 3.24 Å and 2 Zr at 3.44 Å"}, "lowest_mixture_of_other_formulas": [{"formula": "Ti", "share_of_atoms": 0.5}, {"formula": "ZrW2", "space_group": "Fd-3m", "share_of_atoms": 0.375, "formation_energy_eV_per_atom": -0.135, "structure_is_from": "the Materials Project"}, {"formula": "Zr", "share_of_atoms": 0.125}], "energy_above_that_mixture_meV_per_atom": 128}, "structure": {"cell": {"a": 3.245, "c": 6.876}, "sites": [["Zr", "1a", 0, 0, 0], ["Ti", "2h", 0.5, 0.5, 0.2897], ["W", "1b", 0, 0, 0.5]], "relaxed_in": "r²SCAN", "before_relaxation": {"source": "a calculated one from the Alexandria database", "space_group": "P4/mmm", "cell": {"a": 3.252, "c": 6.859}, "sites": [["Zr", "1a", 0, 0, 0], ["Ti", "2h", 0.5, 0.5, 0.2877], ["W", "1b", 0, 0, 0.5]]}}, "notes_on_the_results": {"notes": ["No state is clearly lower than this one, of those found from nine collinear starts."]}, "run_times": {"relaxation_and_ground_state": ["The learned potential PET-MAD, first guess at the structure, which DFT may not use (4 atoms): 15 s on 4 vCPUs (AMD EPYC).", "r²SCAN single point, 18 runs: from 5 s (4 atoms, 512 k-points, light settings) to 19 s (8 atoms, 256 k-points, spin-polarised, light settings) on 4 vCPUs (AMD EPYC), summing to 3.0 min.", "r²SCAN single point (8 atoms, 1,440 k-points, spin-polarised): 32 s on 16 vCPUs (AMD EPYC).", "r²SCAN relaxation, 2 runs (4 atoms, 512 k-points, spin-polarised, 6 steps): 20 to 23 s each on 4 vCPUs (AMD EPYC).", "r²SCAN relaxation, 3 runs: from 12 s (4 atoms, 2,890 k-points, 5 steps) to 46 s (8 atoms, 1,440 k-points, spin-polarised, 4 steps) on 16 vCPUs (AMD EPYC), summing to 73 s.", "r²SCAN single point with band energies (4 atoms, 576 k-points, bands at 269 k-points): 12 s on 4 vCPUs (AMD EPYC).", "r²SCAN single point with density of states (4 atoms, 2,000 k-points): 15 s on 4 vCPUs (AMD EPYC).", "r²SCAN+SOC single point with density of states (4 atoms, 2,000 k-points): 21 s on 16 vCPUs (AMD EPYC).", "Together these used 51 vCPU-minutes."]}}